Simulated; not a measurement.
{"formula": "Zn2AlAsO6", "space_group": "C2/c", "property": "band gap", "method": {"name": "HSE06, without phonons or spin–orbit coupling, but for the values that name the coupling", "program": "dft"}, "notes": ["HSE06's band edges were sought on its k-mesh, at points where the ground state's bands lie at or near their edges, and where its own levels pointed to a narrower gap. So a place that symmetry doesn't fix is usually taken from those bands, and is only rough.", "Coordinates of k are in the reciprocal axes of the conventional cell."], "structure": {"cell": {"a": 9.525, "b": 8.597, "c": 4.989, "beta": 97.34}, "sites": [["Zn", "8f", 0.1886, 0.0986, 0.2906], ["Al", "4e", 0, 0.4146, 0.25], ["As", "4e", 0, 0.7623, 0.25], ["O", "8f", 0.1003, 0.2667, 0.0804], ["O", "8f", 0.1033, 0.4153, 0.6149], ["O", "8f", 0.1238, 0.105, 0.6459]], "relaxed_in": "r²SCAN", "starting_structure": "a calculated one from the Alexandria database"}, "values": {"band_gap_eV": 4.32, "gap_type": "indirect", "valence_top_at": "near k = (0.95, 0, −0.18)", "conduction_bottom_at": "Γ", "least_direct_gap_eV": 4.39, "least_direct_gap_at": "Γ", "band_gap_with_spin_orbit_eV": 4.31}, "ground_state": {"method": "r²SCAN", "program": "dft", "energy_above_hull_meV_per_atom": 41, "band_gap_eV": 3.08, "magnetic_order": "none"}, "notes_on_the_results": {"notes": ["The gap with spin–orbit coupling is HSE06's, less the 0.01 eV that the coupling takes from the gap in r²SCAN on this structure."], "on_the_method": {"known_error": "In our tests on crystals other than halides to which it gave 4 to 6 eV, HSE06 missed 14 measured band gaps by 0.4 eV on average, nearly always too narrow, and 28 edges of absorption by as much, either way."}}, "run_times": {"this_property": ["HSE06 single point with band energies (20 atoms, 36 k-points, bands at 6 k-points): 50 s on 16 vCPUs (AMD EPYC).", "r²SCAN+SOC single point with band energies (20 atoms, 48 k-points, with a search for the band edges over many further k-points): 18 s on 16 vCPUs (AMD EPYC).", "Together these used 18 vCPU-minutes.", "Of these, the runs added for a study of the band edges with spin–orbit coupling (methods run: r²SCAN+SOC) used 4.8 vCPU-minutes.", "A calculation may also rest on runs that weren't added for it."]}}